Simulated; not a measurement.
{"film": "amorphous In–Ga–Zn oxide (In:Ga:Zn = 2:1:1)", "defect": "one added H", "method": "Plane-wave PAW DFT in VASP 6.6.1, with the potentials In_d, Ga_d_GW, Zn, O and H, at 450 eV, in a periodic amorphous cell of about 72 metal atoms, made self-consistent at the one k-point (¼, ¼, ¼). Each run begins with a rough one in PBEsol, which in a charged cell gives a BRMIX warning, as it starts from neutral atoms. Every run is a single point at a structure that r²SCAN relaxed in our DFT code, in a cell that a learned potential had quenched. A defect's structure is a minimum from a search about one site. It needn't be the lowest there, nor its charge the stable one. The cell has one defect for about 100 O, and a uniform background cancels any charge. Its O are matched to the perfect film's by the least movement, which also names any vacant site, and a distance from the defect is from the nearest of that site and its H. r²SCAN and LAK are meta-GGAs, and HSE06 is a screened hybrid. A shift is a core electron's binding energy, as XPS sees it, less its element's mean in the perfect cell. An initial-state shift has no hole, and is that of the depth of r²SCAN's 1s level, for the metals too. A shift with the hole comes from the cost in total energy of taking an electron from one atom's O 1s, In 3d, Ga 2p or Zn 2p shell and out of the cell, while the valence electrons relax, without spin, and the atoms and the other core electrons are held. That cost less the 1s level's depth is set against its mean over eight O, or two atoms of that metal, drawn at random from the perfect cell, and the difference is added to the initial-state shift. A defect's cell is aligned with the perfect one on the levels of the half of the atoms that lie furthest from the defect. The atoms described are any hydroxyl's O, the nearest metal to any H on metal and, where electrons are trapped, the nearby metal or pair of metals whose spheres gain most s electrons in r²SCAN. Beside an H, those must also match the metals that hold the electrons in our DFT code. If that leaves no O or no metal, the most changed one is added, which is that within 4 Å whose 1s level the defect moves most, up or down. In, Ga and Zn count as bonded to O within 2.65, 2.35 and 2.5 Å, and to H within 2.45, 2.2 and 2.25, and H to O within 1.3.", "film's_making": "The film is modelled by 8 cubic, periodic and stoichiometric cells of 171 atoms, with no surface and no hydrogen of their own. A learned potential cooled each from a melt, at 10 K/ps from 1,900 to 700 K, at no pressure. r²SCAN relaxed the cells to zero pressure, though a cube keeps a shear stress of about 1 GPa, and aged them: it put a vacancy (neutral, and +2) or a proton at each O, or a hydride beside each metal atom, relaxed, undid that and relaxed again, and kept any form that was over 0.04 eV lower with no O–O or metal–metal bond. A wider search can still find lower ones. A sputtered or ALD film isn't made so, and its structure may differ.", "known_errors": "An initial-state shift can have the wrong sign beside a defect: in our first 450 or so defects, r²SCAN's hole added 0.4 to 1.0 eV at a hydroxyl, and took 0.3 to 1.0 eV from a metal with trapped electrons, 0.2 ± 0.1 from a hydride's metal and 0.1 ± 0.2 from an O beside a vacancy. Beside a charged defect that was alone, with no free carriers, the shifts would be roughly 0.2 eV higher for each positive charge and lower for each negative one, which can be 100% of them, and that isn't added. The few drawn atoms leave the zero of the shifts with a hole unsure by about 0.04 eV, or 8% of a shift of 0.5 eV. In five defects' cells, a cutoff of 600 eV or four k-points moved r²SCAN's shifts by at most 0.01 eV, or 2% of their mean size. Between gases, such shifts were within about 5% of those of PySCF with all electrons, though each metal had only two or three gases. No larger cell was tried, and no second code has repeated a film.", "lab_check": "Against hydroxyls' measured O 1s shifts in eight crystalline hydroxides and oxyhydroxides, r²SCAN's were 14% (0.16 eV) off on average, mostly too small, which passes our bar of 25%. LAK's and HSE06's were 12% off. In amorphous InGaZnO₄, ZnGa₂O₄ and ZnAl₂O₄, seven separations of O 1s from a metal's line, less the same in that metal's own oxide, were 92% (0.23 eV) off in r²SCAN, which misses that bar, though the sources themselves scatter by 0.1 to 0.3 eV. The shifts of metal–metal bonds in GaSe and InSe had the right sign and were 33% too small, but are too few for a test. No shift at a vacancy or a hydride was checked.", "series": "XPS shifts: added H atoms in amorphous In–Ga–Zn oxide (In:Ga:Zn = 2:1:1)", "cell": {"name": "cell 1, site 85", "atoms_with_no_defect": "In36 Ga18 Zn18 O99", "side_Å": 13.07, "film's_density_g/cm³": 6.1}, "charge": "−1", "hydrogen_is": "H on metal", "atoms_within_4_Å_of_the_defect_or_described_below,_by_their_numbers_in_this_cell,_xyz_in_Å": "H 171: 0.00 0.00 0.00; Zn 70: -0.33 -0.91 1.20; Ga 50: -1.04 1.67 -0.58; O 94: -0.21 0.83 -2.16; O 103: 2.40 0.24 -0.46; In 6: 1.44 -0.66 -2.07; O 92: -1.78 1.62 1.20; O 85: -2.58 0.36 -0.91; O 154: -0.08 -0.33 3.03; O 151: -0.04 -2.87 1.04; O 163: -0.11 -2.05 -2.28; O 89: 0.25 3.06 -0.17; In 1: -1.84 -0.61 -2.57; O 145: -2.21 -1.57 1.80; O 122: 2.32 1.23 2.19; Ga 51: 3.19 -1.29 0.32; In 27: -3.36 0.15 1.23; In 2: 1.95 2.93 1.06; Ga 49: 0.98 1.09 3.46; In 25: -0.35 -3.73 -0.98; O 161: 3.03 -2.11 -1.39", "about_this_form": ["This form came from a search for H on metal, which usually isn't the lowest at this charge: in r²SCAN a hydroxyl beside a metal–metal bond is often lower."], "atoms": [{"line": "O 1s of atom 92", "is": "the most changed O within 4 Å", "neighbours_(and_how_many_O_each_metal_has)": "Ga at 1.92 Å (5 O), In at 2.05 Å (5 O), In at 2.16 Å (6 O)", "from_the_defect_Å": 2.69, "in_the_perfect_film": "Ga at 1.91 Å (5 O), In at 2.10 Å (5 O), In at 2.23 Å (6 O)", "moved_from_there_Å": 0.28, "initial-state_shift_in_r²SCAN_eV": -0.36, "of_which_the_change_from_the_perfect_film_eV": -0.31, "shift_with_the_hole_eV": {"r²SCAN": -0.36, "LAK": -0.37, "HSE06": -0.38}}, {"line": "Zn 2p of atom 70", "is": "the nearest metal to an H on metal", "neighbours": "O at 1.94, 2.00 and 2.09 Å; H at 1.54 Å; nearest metal Ga at 3.03 Å", "from_the_defect_Å": 1.54, "in_the_perfect_film": "O at 1.94, 1.94, 2.03 and 2.11 Å; nearest metal Ga at 3.09 Å", "moved_from_there_Å": 0.22, "initial-state_shift_in_r²SCAN_eV": 0.46, "of_which_the_change_from_the_perfect_film_eV": 0.23, "shift_with_the_hole_eV": {"r²SCAN": 0.06, "LAK": 0.08, "HSE06": 0.01}}], "other_atoms_within_4_Å": {"columns": "the atom (and its neighbours), its distance from the defect in Å, its initial-state shift in r²SCAN, and the change in that from the perfect film, in eV", "rows": ["Ga 50 (5 O and 1 H, was 5 O) 2.05 0.11 -0.09", "O 94 (In2GaZn) 2.33 0.21 -0.15", "O 103 (InGaZn) 2.46 -0.13 -0.19", "In 6 (5 O) 2.60 0.37 -0.03", "O 85 (In3Ga) 2.75 -0.15 -0.11", "O 154 (InGaZn) 3.05 -0.20 -0.03", "O 151 (In2GaZn) 3.06 0.02 0.13", "O 163 (In4) 3.07 0.36 0.02", "O 89 (InGaZn) 3.08 0.12 -0.12", "In 1 (5 O) 3.21 0.02 -0.12", "O 145 (In2GaZn) 3.26 0.30 0.01", "O 122 (In2Ga) 3.42 0.10 0.00", "Ga 51 (4 O) 3.46 0.07 -0.02", "In 27 (6 O) 3.58 -0.17 0.10", "In 2 (5 O) 3.67 0.27 0.00", "Ga 49 (4 O) 3.76 -0.04 0.00", "In 25 (5 O) 3.87 -0.06 0.06", "O 161 (In2GaZn) 3.95 0.29 -0.22"]}, "initial-state_shifts_in_r²SCAN_of_the_cell's_99_O": {"mean_change_from_the_perfect_film_of_the_11_within_4_Å_eV": -0.09, "greatest_eV": {"here": 1.06, "at_the_same_sites_in_the_perfect_film": 1.03}, "number_over_+0.8_eV": {"here": 1, "at_the_same_sites_in_the_perfect_film": 1}}, "rough_addition_to_the_shifts_beside_the_defect_if_it_were_alone,_with_no_background_or_free_carriers,_as_a_point_charge_in_the_film's_calculated_static_permittivity_eV": -0.19, "mean_seconds_for_one_hole_on_16_vCPUs,_with_the_last_two_starting_from_r²SCAN's_orbitals": {"the start in PBEsol": 262, "r²SCAN": 462, "LAK": 666, "HSE06": 2972}, "run_times": ["r²SCAN ground state, with core levels and field gradients, in VASP, 2 runs (171 to 172 atoms): 657 to 697 s each on 16 vCPUs (AMD EPYC).", "single points with a core hole in r²SCAN, then LAK, then HSE06, in VASP, 2 runs (172 atoms): 4,188 to 4,538 s each on 16 vCPUs (AMD EPYC, Intel Xeon).", "LAK ground state, with core levels and field gradients, in VASP (172 atoms): 980 s on 16 vCPUs (Intel Xeon).", "HSE06 ground state, with core levels and field gradients, in VASP (172 atoms): 3,554 s on 16 vCPUs (AMD EPYC)."]}